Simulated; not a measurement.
{"formula": "K2LiInAs2", "space_group": "Cmce", "property": "point defect", "of": {"defect": "V on Li's site"}, "method": {"name": "r²SCAN+rVV10 supercell at one k-point, searched from several starting structures in PBEsol, corrected for its size, and set against HSE06's band edges", "program": "VASP 6.6.1, with our DFT code for the band edges and the permittivity, and pydefect 0.10.1 for the correction", "known_error": "Twenty-nine levels of Ti to Cu, nearly all in tetrahedral semiconductors, were 0.2 eV from measured ones on average, but both in gaps of over 3.5 eV were 0.8 too high; formation energies were 0.5 eV off for Schottky and Frenkel pairs, nearly all in halides, and a like calculation of neutral oxygen vacancies was 0.8 eV off."}, "notes": ["Charges from +4 to −2 were calculated, in a supercell of 48 atoms whose images lie 11.9 Å apart. There, at one mean-value k-point, away from Γ, VASP relaxed 41 defect structures with PBEsol, and then, with r²SCAN+rVV10, the best at each charge that the defect held. A relaxation stops, often at its first step in the second functional, once it is predicted to gain under 4 meV more in the first or 8 meV in the second, and that gain is counted. One that runs out of steps may have up to 50 meV left. The size correction (after Kumagai and Oba) uses a static permittivity of 9.0 to 14.0 by axis.", "Where V has a partly filled d or f shell, its levels are less sure, since r²SCAN misplaces such a shell.", "The remaining notes are on the crystal's structure and ground state.", "The gap in r²SCAN+rVV10 is typically 20 to 30% too narrow, by our tests."], "caution": "Some of these results are doubtful; see the notes after them.", "values": {"host_band_gap_eV": 1.42, "stable_charges": [2, 1, 0], "transition_levels": [{"charges": "+2/+1", "above_valence_band_eV": 0.46, "below_conduction_band_eV": 0.95}, {"charges": "+1/0", "above_valence_band_eV": 1.27, "below_conduction_band_eV": 0.14}], "formation_energy_with_fermi_level_at_valence_band_top_eV": {"+3": 0.29, "+2": -0.2, "+1": 0.26, "0": 1.54, "-1": 3.22}, "formation_energy_with_fermi_level_in_mid_gap_eV": 0.97, "growth_for_these_energies": {"favours_the_defect": "most", "chemical_potentials_from_elements_at_0_K_eV": {"V": -0.42, "Li": -1.22}, "in_equilibrium_with": ["solid K₃InAs₂ (structure by analogy)", "solid V₄As₃ from the Materials Project", "solid V₃As from the Materials Project", "solid KInAs from Alexandria"]}, "unpaired_electrons": {"+2": 2, "+1": 3, "0": 4}, "capture_of_a_carrier": {"charge_before": 2, "captures": "electron", "zero_phonon_line_eV": 0.95, "relaxation_energy_eV": 0.25, "mean_phonon_energy_meV": 20, "huang_rhys_factor": 12.4, "classical_barrier_to_nonradiative_capture_eV": 0.5, "emission_peak_if_radiative_eV": 0.7, "emission_width_at_300_K_eV": 0.27}}, "structure": {"cell": {"a": 12.818, "b": 15.461, "c": 6.367}, "sites": [["K", "8e", 0.25, 0.1766, 0.25], ["K", "8f", 0, 0.1741, 0.7263], ["Li", "8d", 0.3805, 0, 0], ["In", "8d", 0.1319, 0, 0], ["As", "8e", 0.25, 0.3987, 0.25], ["As", "8f", 0, 0.0984, 0.2312]], "relaxed_in": "r²SCAN+rVV10", "starting_structure": "a measured one from the Crystallography Open Database"}, "ground_state": {"method": "r²SCAN+rVV10", "program": "our DFT code", "energy_above_hull_meV_per_atom": 0, "magnetic_order": "none"}, "notes_on_the_results": {"notes": ["Aligned by the mean electrostatic potential, HSE06's valence-band top lies 0.18 eV below r²SCAN+rVV10's, and its conduction-band bottom 0.08 eV above r²SCAN+rVV10's, whose gap is 1.15 eV with the supercell's settings. Unless it is said below, a deep level stays put while those edges move, so its depth changes by that edge's shift.", "No negative state was found to be stable in the gap (though the crossing (0/−1) lies only 0.27 eV inside the conduction band).", "At a charge of +2, with two unpaired electrons and 91% of the atoms' spin on one V, it has 4 As at 2.58 Å, 1 Li at 3.11 Å and 3 In at 3.28 Å, where Li had 4 As at 2.75 to 2.79 Å, 1 Li at 3.06 Å and 3 In at 3.19 Å. At a charge of +1, with three unpaired electrons and 91% of the atoms' spin on one V, it has 4 As at 2.68 Å, 1 Li at 3.13 Å and 3 In at 3.19 to 3.24 Å, where Li had 4 As at 2.75 to 2.79 Å, 1 Li at 3.06 Å and 3 In at 3.19 Å. At a charge of 0, with four unpaired electrons and 88% of the atoms' spin on one V, it has 4 As at 2.71 to 2.79 Å, 3 In at 3.09 to 3.18 Å and 1 Li at 3.15 Å, where Li had 4 As at 2.75 to 2.79 Å, 1 Li at 3.06 Å and 3 In at 3.19 Å.", "At a charge of +2 the defect can capture an electron from the conduction-band bottom, which frees 0.95 eV. The atoms then move, by 2.3 amu^½ Å in mass-weighted distance, and give 0.25 eV to phonons, so the emission peaks at 0.70 eV. Of that relaxation, 0.11 eV is the correction for the cell's size, mostly for the ions' polarisation beyond it. The motion and its forces are only those within the cell. By the forces that set off that motion, the phonons' mean energy is 20 meV, and so the Huang–Rhys factor is 12. That makes the band 0.17 eV wide at half its height in the cold, and 0.27 eV at 300 K. The two states' parabolas cross 0.50 eV up, which is the classical barrier to capture without light. Any error in HSE06's gap passes into these energies. Stiff modes rule the phonons' mean energy, so the Huang–Rhys factor is a lower bound. This isn't the light of a transition within V's own d or f shells, which wasn't calculated. In our tests in GaN, this method's emission peaks were 0.15 to 0.9 eV too low.", "With the Fermi level at the valence-band top, the formation energy is 0.97 eV at a charge of +4 and 5.55 eV at −2. By these runs those charges are never stable, and in a larger cell the defect may not keep them.", "With the Fermi level less than 0.10 eV above the valence-band top its energy is below zero, so it would form until it had pushed the Fermi level back.", "The size correction reaches 1.5 eV, so the energy at a charge of +3 is less sure. Only the nearest neighbours are listed, so longer bonds may be left out."]}, "run_times": {"this_property": ["Our DFT code, r²SCAN single point (24 atoms, 16 k-points): 22 s on 4 vCPUs (AMD EPYC).", "Our DFT code, r²SCAN single point (24 atoms, 72 k-points): 12 s on 16 vCPUs (AMD EPYC).", "Our DFT code, r²SCAN single point with band energies (24 atoms, 16 k-points, bands at 31 k-points): 12 s on 16 vCPUs (AMD EPYC).", "Our DFT code, r²SCAN single point with band energies, 3 runs (24 atoms, 16 k-points): from 27 s (bands at 9 k-points) to 31 s (bands at 5 k-points) on 4 vCPUs (AMD EPYC), summing to 86 s.", "Our DFT code, HSE06 single point with band energies (24 atoms, 45 k-points, bands at 1 k-point): 5.1 min on 32 vCPUs (AMD EPYC).", "Our DFT code, r²SCAN single point with band energies (24 atoms, 45 k-points, bands at 4 k-points): 12 s on 16 vCPUs (AMD EPYC).", "Our DFT code, r²SCAN DFPT Γ-point phonons, permittivity and Born charges with their ground state (24 atoms, 45 k-points, further k-points of its own for the field's response): 2.9 min on 16 vCPUs (AMD EPYC).", "pydefect, finite-size charge corrections, 42 runs: 2 to 3 s each on 4 vCPUs, summing to 92 s.", "Its runs, timed or not, include those on the perfect crystal, and any on an element, but not those behind its hull of competing phases."]}}